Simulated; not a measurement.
{"formula": "RbAuThTe3", "space_group": "Cmcm", "property": "refractive index and optical absorption", "method": {"name": "r²SCAN+rVV10 by independent particles, moved to HSE06's gap, without excitons, local fields, phonons or spin–orbit coupling", "program": "dft", "known_error": "In our tests on 54 crystals with direct gaps over 1.2 eV, it missed the refractive index measured below the gap by 3% on average, while Abbe numbers were about a quarter too high, and absorption near the edge was often only half the measured."}, "notes": ["If p, d or f levels of Au and Te form a band edge, spin–orbit coupling mixes them, which can brighten a weak or forbidden transition, though not one that parity forbids, and can shrink the spread between polarisations.", "The onsets share the error of HSE06's gap. In our tests on 150 semiconductors to which it gave 1 to 4 eV, HSE06 missed the measured gap by 0.3 eV on average, and was up to about 1 eV too narrow in ionic ones.", "The remaining notes are on the crystal's structure and ground state.", "The gap in r²SCAN+rVV10 is typically 20 to 30% too narrow, by our tests."], "caution": "Some of these results are doubtful; see the notes after them.", "values": {"refractive_index_at_long_wavelengths": 2.83, "electronic_permittivity": 7.98, "refractive_index_at_589_nm": 3.35, "refractive_index_at_589_nm_by_polarisation": {"along a": 3.46, "along b": 3.14, "along c": 3.45}, "birefringence_at_long_wavelengths": 0.253, "birefringence_at_589_nm": 0.317, "abbe_number": null, "onset_of_direct_absorption_at_1_per_μm_eV": 2.01, "onset_above_band_gap_eV": 0.47, "onset_of_direct_absorption_at_10_per_μm_eV": 2.66, "direct_absorption_at_589_nm_per_μm": 2.2, "efficiency_of_an_ideal_solar_cell_0.5_μm_thick_by_direct_absorption_percent": 19.8}, "structure": {"cell": {"a": 4.467, "b": 15.977, "c": 11.553}, "sites": [["Rb", "4c", 0, 0.2473, 0.25], ["Au", "4c", 0, 0.5341, 0.25], ["Th", "4a", 0, 0, 0], ["Te", "4c", 0, 0.9263, 0.25], ["Te", "8f", 0, 0.3667, 0.5536]], "relaxed_in": "r²SCAN+rVV10", "starting_structure": "a calculated one from the Open Quantum Materials Database"}, "ground_state": {"method": "r²SCAN+rVV10", "program": "dft", "energy_above_hull_meV_per_atom": 0, "magnetic_order": "none"}, "notes_on_the_results": {"notes": ["Every transition is moved up by 0.26 eV, which makes the least direct gap 1.57 eV, as in HSE06. The band gap in HSE06 is 1.54 eV, and without phonons nothing is absorbed between the two.", "The transition across r²SCAN+rVV10's least direct gap, at Γ, is weak: its Kane energy 2|p|²/m is 0.07 eV, as a mean over polarisations (0.21 along a, 0.00 along b and 0.00 along c). The first transition at that point whose mean Kane energy is 1 eV or more lies 0.45 eV higher.", "Direct absorption that is under 1 per μm, but can still matter in a thick piece, begins at the least direct gap of 1.57 eV.", "Some polarisation reaches 1 per μm at 1.72 eV, and at 2.25 eV all of them do, a spread of 0.53 eV. By axis, it is first reached at 1.72 eV along a, 2.02 eV along b and 2.25 eV along c.", "Up to 9 eV, the mean ε₂, smoothed by 0.1 eV, has peaks of 14 at 3.2 eV and 8.0 at 6.0 eV.", "Light of 589 nm lies above the direct gap, so the index there is the real part of a complex one, which we haven't tested and which can change fast with the wavelength. The mean index rises by 0.4161 from 656 to 486 nm, for an Abbe number of 5.7, which doesn't count, since the crystal absorbs at or near those wavelengths.", "Sunlight (AM1.5G) offers 27.6 mA/cm² above the band gap of 1.54 eV, of which a film 500 nm thick on a mirror, with no reflection at its front, absorbs 17.5. With only the radiative loss of a perfect absorber with that gap, a film's efficiency would be 19.8%.", "Spin–orbit coupling, which is left out, narrows the least direct gap by 0.13 eV, and may move the onsets by as much."]}, "run_times": {"this_property": ["HSE06 single point (12 atoms, 48 k-points): 35 s on 32 vCPUs (Intel Xeon).", "r²SCAN+rVV10 single point with independent-particle optics (12 atoms, 40 k-points, 20-point k-mesh for the optics, 183 bands, k·p interpolation between the k-points): 2.3 min on 4 vCPUs (Intel Xeon).", "r²SCAN+rVV10 single point with independent-particle optics (12 atoms, 40 k-points, 1 k-point for the optics, 45 empty bands): 52 s on 4 vCPUs (Intel Xeon).", "Together these used 31 vCPU-minutes."]}}